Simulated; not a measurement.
{"formula": "FrLiMgTe2", "space_group": "I-4m2", "property": "refractive index and optical absorption", "method": {"name": "r²SCAN with spin–orbit coupling, by independent particles, with the shift that would give HSE06's gap without the coupling, and without excitons, local fields or phonons", "program": "dft", "known_error": "In our tests it missed 15 measured gaps of compounds of Tl, Pb or Bi by 0.4 eV on average, mostly too low, and eight refractive indices were 4% too high."}, "notes": ["Each transition is smeared by 0.1 eV, which limits how well an onset is placed.", "The onsets share the error of HSE06's gap. In our tests on 150 semiconductors to which it gave 1 to 4 eV, HSE06 missed the measured gap by 0.3 eV on average, and was up to about 1 eV too narrow in ionic ones.", "The remaining notes are on the crystal's structure and ground state.", "Nearly all the compounds of Fr from which the hull is built are copies of like elements' compounds, so a missing competing phase is likelier than usual.", "The gap in r²SCAN+rVV10 is typically 20 to 30% too narrow, by our tests.", "With spin–orbit coupling a gap in r²SCAN+rVV10 is usually too narrow, so it needn't be nearer the real one than the gap without."], "values": {"refractive_index_at_long_wavelengths": 2.23, "electronic_permittivity": 4.96, "refractive_index_at_589_nm": 2.37, "refractive_index_at_589_nm_by_polarisation": {"across c": 2.37, "along c": 2.35}, "birefringence_at_long_wavelengths": 0.017, "birefringence_at_589_nm": 0.02, "abbe_number": 11, "onset_of_direct_absorption_at_1_per_μm_eV": 2.96, "onset_above_band_gap_eV": 0.07, "onset_of_direct_absorption_at_10_per_μm_eV": 3.96, "direct_absorption_at_589_nm_per_μm": 0, "efficiency_of_an_ideal_solar_cell_0.5_μm_thick_by_direct_absorption_percent": 4.9}, "structure": {"cell": {"a": 4.639, "c": 15.756}, "sites": [["Fr", "2a", 0, 0, 0], ["Li", "2c", 0, 0.5, 0.25], ["Mg", "2d", 0, 0.5, 0.75], ["Te", "4e", 0, 0, 0.3508]], "relaxed_in": "r²SCAN+rVV10", "starting_structure": "a guess, made by putting other elements into another crystal's structure, with its cell estimated from like compounds, by learned potentials and a fit to DFT's volumes"}, "ground_state": {"method": "r²SCAN+rVV10", "program": "dft", "energy_above_hull_meV_per_atom": 0, "magnetic_order": "none"}, "notes_on_the_results": {"notes": ["Every transition is moved up by 0.16 eV, which without the coupling would make the least direct gap 3.17 eV, as in HSE06. The coupling narrows r²SCAN's least direct gap by 0.27 eV, to 2.74 eV, which the shift makes 2.90 eV. It narrows r²SCAN's band gap by 0.27 eV, and the same change turns the 3.16 eV in HSE06 into 2.89 eV.", "Up to 10 eV, the mean ε₂, smoothed by 0.1 eV, has a peak of 10 at 5.0 eV.", "Sunlight (AM1.5G) offers 2.5 mA/cm² above the band gap of 2.89 eV, of which a film 500 nm thick on a mirror, with no reflection at its front, absorbs 2.1. With only the radiative loss of a perfect absorber with that gap, a film's efficiency would be 4.9%.", "Without the coupling, by the same functional and shift, absorption would reach 1 per μm at 3.21 eV, which is 0.05 eV above its band gap of 3.16 eV; the index at 589 nm would be 2.35; the Abbe number would be 12.3; a film's efficiency would be 2.7%."]}, "run_times": {"this_property": ["r²SCAN single point, 2 runs (5 atoms): 6 s (75 k-points) and 10 s (243 k-points) on 4 vCPUs (Intel Xeon).", "r²SCAN single point with band energies, 2 runs (5 atoms, 75 k-points): 10 s (bands at 13 k-points) and 14 s (bands at 55 k-points) on 4 vCPUs (Intel Xeon).", "HSE06 single point with band energies (5 atoms, 75 k-points, bands at 4 k-points): 18 s on 16 vCPUs (Intel Xeon).", "r²SCAN+SOC single point with band energies (5 atoms, 75 k-points, with a search for the band edges over many further k-points): 47 s on 16 vCPUs (Intel Xeon).", "r²SCAN+SOC single point with independent-particle optics (5 atoms, 147 k-points, 18,375-point k-mesh for the optics, 60 empty bands): 18 min on 32 vCPUs (Intel Xeon).", "r²SCAN single point with independent-particle optics (5 atoms, 147 k-points, 18,375-point k-mesh for the optics, 30 empty bands): 3.9 min on 16 vCPUs (Intel Xeon).", "r²SCAN single point with independent-particle optics (5 atoms, 100 k-points, 30 empty bands, k·p interpolation between the k-points): 79 s on 4 vCPUs (Intel Xeon).", "Together these used 11 vCPU-hours."]}}